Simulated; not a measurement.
{"material": "monolayer BiOBr on Ga(010)", "family": "contacts to monolayer semiconductors", "design": {"channel": "BiOBr", "contact": "Ga", "face": null}, "system": "monolayer BiOBr on Ga(010)", "channel": "BiOBr", "contact": "Ga", "contact_structure": "α-gallium", "contact_face": "(010)", "method": "One unstrained sheet on a slab of the contact, relaxed in r²SCAN+rVV10 by our DFT code, with 0.1 eV of Gaussian smearing, from a structure that the learned potential PET-MAD had chosen and relaxed. The Fermi level and the electrostatic potential are from r²SCAN+rVV10 single points in our DFT code. The work of separation is from r²SCAN+rVV10 single points on the whole and its two parts, in our DFT code. The free sheet's HSE06 band edges, from our DFT code, with spin–orbit shifts from HSE06 runs with and without the coupling in our DFT code, are placed by the electrostatic potential at the sheet's innermost atoms. The values are the cells' weighted mean. The contact's top face has distorted and its underside hasn't, so the change in the vacuum level is counted from that top face, with the sheet removed and the contact's atoms left in place. That face's work function is from a single point on each bare slab, in r²SCAN+rVV10 in our DFT code, and wasn't checked against experiment. The check against measurements used spin–orbit shifts from r²SCAN+rVV10 in VASP, and wasn't repeated with the shifts that are used here.", "check_against_measurements": {"summary": "Against published spectra of 18 monolayers on clean conductors (such as those of Bruix et al.), hole barriers were 0.20 eV off (root mean square, and 0.64 at worst), and the change from one channel to another 0.13 eV off, while three monolayer transistors' electron barriers (Xing et al. and Liu et al.) were 0.16 to 0.63 eV under the calculated ones. The change from one contact to another is much less sure: in those spectra it was 0.23 eV off, no better than predicting no change (0.20), and in devices, mostly of thicker flakes that were calculated as one sheet, it was 0.34 eV off against 0.42, a gain that rests on one laboratory's series, with only 5 of 14 large calculated changes measured at half their size or more. One more measured contact gave no result, as its relaxation didn't settle. A later comparison, with one spectrum each of MoSSe, WSSe, PtTe₂, phosphorene, arsenene and PbI₂ (such as that of Sakano et al.), was worse: their hole barriers were 0.38 eV off (0.73 for phosphorene), and a change of channel 0.41 eV, against 0.73 for predicting none. Beyond those, only the dichalcogenides of Mo and W, PtSe₂, InSe and GaSe were compared. The other properties, the metallic compounds and most of the other contacts weren't.", "properties": {"electron barrier": {"bar": "missed, with an error of 0.23 eV in a change of contact in spectra, against 0.20 for predicting no change, though it met the bar in devices and, over all the spectra, for a change of channel", "least_change_taken_as_resolved": "0.45 eV"}, "hole barrier": {"bar": "missed, with an error of 0.23 eV in a change of contact in spectra, against 0.20 for predicting no change, though it met the bar in devices and, over all the spectra, for a change of channel", "least_change_taken_as_resolved": "0.45 eV"}}, "failed": {"a barrier's change between two contacts, against spectra": "an error in a change of 0.23 eV, against a bar of 0.40 and 0.20 for predicting no change, though it beat that against devices"}}, "limits": "This is an ideal, clean and static contact to an undoped sheet, unlike a metal that is evaporated straight onto one. The free sheet's edges are moved rigidly, which leaves out the contact's screening of the gap and the mixing of their states. Barriers read from transistors can be far lower. Only pure Fe, Co and Ni have spin, and no charge density wave is looked for, though a contact's free top layer can relax into one. The sheet can shift one thin slab's work function by up to about 0.3 eV.", "caution": "Some of these results are doubtful; see the notes after them.", "definitions": "The electron barrier is the sheet's conduction edge less the Fermi level, and the hole barrier the Fermi level less its valence edge. The spacing is between the two facing planes of atoms. The work of separation parts the two without letting either relax.", "free_sheet": {"structure": "matlockite type", "lattice_A": [3.898, 3.898], "ionisation_energy_eV": 7.879, "electron_affinity_eV": 4.886}, "values": {"electron_barrier_eV": -0.333, "hole_barrier_eV": 3.327, "work_function_of_slab_underside_eV": 4.897, "work_function_of_bare_top_face_eV": 4.517, "vacuum_level_change_on_adding_sheet_eV": 0.058, "rigid_work_of_separation_J_per_m2": 0.232, "spacing_between_outer_planes_A": 3.461}, "cells": [{"contact_thickness": "6 planes", "contact_strains": [-0.0194, -0.0322], "area_A2": 75.99, "weight": 0.5, "values": {"electron_barrier_eV": -0.352, "hole_barrier_eV": 3.345, "work_function_of_slab_underside_eV": 4.867, "work_function_of_bare_top_face_eV": 4.488, "vacuum_level_change_on_adding_sheet_eV": 0.068, "rigid_work_of_separation_J_per_m2": 0.222, "spacing_between_outer_planes_A": 3.523}, "largest_force_eV_per_A": 0.031, "structure_from_learned_potential": {"cell_A": [[3.898, 7.797, 0.0], [-7.797, 3.898, 0.0], [0.0, 0.0, 32.911]], "symbols": ["Bi", "Br", "Bi", "O", "O", "Br", "Bi", "Br", "Bi", "O", "O", "Br", "Bi", "Br", "Bi", "O", "O", "Br", "Bi", "Br", "Bi", "O", "O", "Br", "Bi", "Br", "Bi", "O", "O", "Br", "Ga", "Ga", "Ga", "Ga", "Ga", "Ga", "Ga", "Ga", "Ga", "Ga", "Ga", "Ga", "Ga", "Ga", "Ga", "Ga", "Ga", "Ga", "Ga", "Ga", "Ga", "Ga", "Ga", "Ga", "Ga", "Ga", "Ga", "Ga", "Ga", "Ga", "Ga", "Ga", "Ga", "Ga", "Ga", "Ga", "Ga", "Ga", "Ga", "Ga", "Ga", "Ga", "Ga", "Ga", "Ga", "Ga", "Ga", "Ga"], "positions_A": [[-4.173, 10.657, 24.313], [-2.228, 12.609, 25.907], [-2.242, 12.622, 21.807], [-4.179, 12.607, 23.049], [-2.233, 10.654, 23.039], [-4.175, 10.655, 20.114], [-4.184, 14.566, 24.314], [-2.224, 16.503, 25.911], [-2.23, 16.502, 21.798], [-4.172, 16.511, 23.037], [-2.234, 14.56, 23.04], [-4.166, 14.544, 20.13], [-0.271, 6.768, 24.307], [1.673, 8.708, 25.909], [1.686, 8.701, 21.809], [-0.279, 8.708, 23.032], [1.676, 6.757, 23.036], [-0.258, 6.771, 20.129], [-0.283, 10.657, 24.298], [1.673, 12.605, 25.907], [1.675, 12.611, 21.812], [-0.278, 12.607, 23.039], [1.674, 10.662, 23.036], [-0.275, 10.676, 20.196], [-0.283, 14.551, 24.31], [1.673, 16.5, 25.907], [1.652, 16.496, 21.812], [-0.28, 16.502, 23.037], [1.673, 14.557, 23.042], [-0.279, 14.528, 20.176], [-1.833, 7.061, 17.361], [1.34, 3.916, 17.042], [-3.746, 3.513, 17.387], [0.273, -0.4, 15.776], [-0.134, 8.945, 16.579], [-3.92, 8.921, 17.257], [-1.38, 4.437, 16.856], [-5.563, 5.183, 16.653], [-4.333, 7.15, 15.15], [-0.316, 6.101, 15.07], [-5.116, 2.949, 14.814], [-2.033, 0.808, 15.109], [-2.009, 8.266, 14.862], [2.22, 5.761, 15.059], [-3.209, 4.816, 14.96], [0.097, 2.342, 15.107], [-0.975, 7.797, 12.658], [2.924, 5.848, 12.658], [-2.924, 3.898, 12.658], [0.975, 1.949, 12.658], [-2.613, 1.306, 12.658], [-6.511, 3.256, 12.658], [-0.663, 5.205, 12.658], [-4.562, 7.154, 12.658], [-2.924, 8.772, 11.093], [0.975, 6.822, 11.093], [-4.873, 4.873, 11.093], [-0.975, 2.924, 11.093], [-4.562, 2.281, 11.093], [-0.663, 0.332, 11.093], [-2.613, 6.179, 11.093], [1.286, 4.23, 11.093], [-3.898, 1.949, 8.666], [0.0, 0.0, 8.666], [-1.949, 5.848, 8.666], [1.949, 3.898, 8.666], [-1.638, 3.256, 8.666], [-5.536, 5.205, 8.666], [0.311, 7.154, 8.666], [-3.587, 9.103, 8.666], [-5.848, 2.924, 7.0], [-1.949, 0.975, 7.0], [-3.898, 6.822, 7.0], [0.0, 4.873, 7.0], [-3.587, 4.23, 7.0], [0.311, 2.281, 7.0], [-1.638, 8.129, 7.0], [2.26, 6.179, 7.0]]}, "structure_after_dft": {"cell_A": [[3.898, 7.797, 0.0], [-7.797, 3.898, 0.0], [0.0, 0.0, 32.911]], "symbols": ["Bi", "Br", "Bi", "O", "O", "Br", "Bi", "Br", "Bi", "O", "O", "Br", "Bi", "Br", "Bi", "O", "O", "Br", "Bi", "Br", "Bi", "O", "O", "Br", "Bi", "Br", "Bi", "O", "O", "Br", "Ga", "Ga", "Ga", "Ga", "Ga", "Ga", "Ga", "Ga", "Ga", "Ga", "Ga", "Ga", "Ga", "Ga", "Ga", "Ga", "Ga", "Ga", "Ga", "Ga", "Ga", "Ga", "Ga", "Ga", "Ga", "Ga", "Ga", "Ga", "Ga", "Ga", "Ga", "Ga", "Ga", "Ga", "Ga", "Ga", "Ga", "Ga", "Ga", "Ga", "Ga", "Ga", "Ga", "Ga", "Ga", "Ga", "Ga", "Ga"], "positions_A": [[-4.157, 10.63, 24.382], [-2.209, 12.584, 25.965], [-2.216, 12.589, 21.878], [-4.16, 12.584, 23.13], [-2.214, 10.63, 23.124], [-4.162, 10.652, 20.26], [-4.161, 14.534, 24.382], [-2.208, 16.48, 25.967], [-2.21, 16.48, 21.876], [-4.155, 16.481, 23.121], [-2.212, 14.534, 23.125], [-4.166, 14.518, 20.258], [-0.258, 6.737, 24.38], [1.688, 8.685, 25.965], [1.698, 8.679, 21.88], [-0.262, 8.68, 23.125], [1.693, 6.731, 23.123], [-0.231, 6.735, 20.264], [-0.261, 10.632, 24.376], [1.688, 12.584, 25.965], [1.69, 12.583, 21.882], [-0.26, 12.583, 23.125], [1.69, 10.636, 23.126], [-0.274, 10.63, 20.309], [-0.263, 14.528, 24.38], [1.689, 16.478, 25.965], [1.685, 16.477, 21.885], [-0.26, 16.48, 23.123], [1.692, 14.53, 23.125], [-0.257, 14.515, 20.285], [-1.84, 6.878, 17.228], [1.632, 3.909, 17.079], [-3.504, 3.577, 17.25], [0.425, -0.326, 15.612], [-0.044, 8.971, 16.532], [-3.647, 9.037, 17.113], [-1.066, 4.202, 16.552], [-5.409, 5.221, 16.653], [-4.278, 7.206, 15.096], [-0.242, 6.271, 15.011], [-4.896, 3.043, 14.732], [-1.925, 0.822, 15.048], [-1.991, 8.418, 14.829], [2.292, 5.844, 15.058], [-3.016, 4.971, 14.902], [0.221, 2.337, 15.069], [-0.975, 7.797, 12.622], [2.924, 5.848, 12.622], [-2.924, 3.898, 12.622], [0.975, 1.949, 12.622], [-2.613, 1.306, 12.622], [-6.511, 3.256, 12.622], [-0.663, 5.205, 12.622], [-4.562, 7.154, 12.622], [-2.924, 8.772, 11.046], [0.975, 6.822, 11.046], [-4.873, 4.873, 11.046], [-0.975, 2.924, 11.046], [-4.562, 2.281, 11.046], [-0.663, 0.332, 11.046], [-2.613, 6.179, 11.046], [1.286, 4.23, 11.046], [-3.898, 1.949, 8.631], [0.0, 0.0, 8.631], [-1.949, 5.848, 8.631], [1.949, 3.898, 8.631], [-1.638, 3.256, 8.631], [-5.536, 5.205, 8.631], [0.311, 7.154, 8.631], [-3.587, 9.103, 8.631], [-5.848, 2.924, 6.948], [-1.949, 0.975, 6.948], [-3.898, 6.822, 6.948], [0.0, 4.873, 6.948], [-3.587, 4.23, 6.948], [0.311, 2.281, 6.948], [-1.638, 8.129, 6.948], [2.26, 6.179, 6.948]]}}, {"contact_thickness": "8 planes", "contact_strains": [-0.0194, -0.0322], "area_A2": 75.99, "weight": 0.5, "values": {"electron_barrier_eV": -0.314, "hole_barrier_eV": 3.308, "work_function_of_slab_underside_eV": 4.928, "work_function_of_bare_top_face_eV": 4.545, "vacuum_level_change_on_adding_sheet_eV": 0.048, "rigid_work_of_separation_J_per_m2": 0.243, "spacing_between_outer_planes_A": 3.399}, "largest_force_eV_per_A": 0.034, "structure_from_learned_potential": {"cell_A": [[3.898, 7.797, 0.0], [-7.797, 3.898, 0.0], [0.0, 0.0, 36.427]], "symbols": ["Bi", "Br", "Bi", "O", "O", "Br", "Bi", "Br", "Bi", "O", "O", "Br", "Bi", "Br", "Bi", "O", "O", "Br", "Bi", "Br", "Bi", "O", "O", "Br", "Bi", "Br", "Bi", "O", "O", "Br", "Ga", "Ga", "Ga", "Ga", "Ga", "Ga", "Ga", "Ga", "Ga", "Ga", "Ga", "Ga", "Ga", "Ga", "Ga", "Ga", "Ga", "Ga", "Ga", "Ga", "Ga", "Ga", "Ga", "Ga", "Ga", "Ga", "Ga", "Ga", "Ga", "Ga", "Ga", "Ga", "Ga", "Ga", "Ga", "Ga", "Ga", "Ga", "Ga", "Ga", "Ga", "Ga", "Ga", "Ga", "Ga", "Ga", "Ga", "Ga", "Ga", "Ga", "Ga", "Ga", "Ga", "Ga", "Ga", "Ga", "Ga", "Ga", "Ga", "Ga", "Ga", "Ga", "Ga", "Ga"], "positions_A": [[-0.223, 10.813, 27.826], [1.724, 12.764, 29.425], [1.729, 12.759, 25.33], [-0.223, 12.759, 26.566], [1.727, 10.814, 26.56], [-0.221, 10.827, 23.686], [-0.223, 14.708, 27.828], [1.724, 16.659, 29.427], [1.719, 16.659, 25.329], [-0.224, 16.664, 26.56], [1.732, 14.714, 26.561], [-0.217, 14.708, 23.773], [3.674, 6.912, 27.829], [5.625, 8.864, 29.426], [5.616, 8.867, 25.33], [3.673, 8.865, 26.562], [5.622, 6.914, 26.558], [3.668, 6.929, 23.65], [3.676, 10.816, 27.833], [5.626, 12.76, 29.426], [5.62, 12.763, 25.326], [3.678, 12.764, 26.559], [5.618, 10.815, 26.565], [3.651, 10.8, 23.658], [3.676, 14.719, 27.826], [5.624, 16.66, 29.426], [5.631, 16.66, 25.32], [3.675, 16.66, 26.556], [5.626, 14.711, 26.556], [3.697, 14.711, 23.629], [-2.231, 5.932, 20.854], [1.862, 4.051, 20.864], [-3.862, 2.072, 20.688], [0.271, -0.051, 19.925], [0.17, 7.318, 20.168], [-3.441, 8.988, 20.761], [-1.682, 3.392, 20.124], [-5.484, 5.244, 20.881], [-4.342, 6.772, 18.942], [-0.069, 5.011, 18.927], [-5.68, 2.513, 18.785], [-1.905, 1.002, 18.9], [-1.986, 7.765, 18.752], [2.378, 6.028, 18.965], [-3.786, 4.239, 18.822], [0.56, 2.393, 18.93], [-0.975, 7.797, 16.493], [2.924, 5.848, 16.493], [-2.924, 3.898, 16.493], [0.975, 1.949, 16.493], [-2.613, 1.306, 16.493], [-6.511, 3.256, 16.493], [-0.663, 5.205, 16.493], [-4.562, 7.154, 16.493], [-2.924, 8.772, 14.98], [0.975, 6.822, 14.98], [-4.873, 4.873, 14.98], [-0.975, 2.924, 14.98], [-4.562, 2.281, 14.98], [-0.663, 0.332, 14.98], [-2.613, 6.179, 14.98], [1.286, 4.23, 14.98], [-3.898, 1.949, 12.604], [0.0, 0.0, 12.604], [-1.949, 5.848, 12.604], [1.949, 3.898, 12.604], [-1.638, 3.256, 12.604], [-5.536, 5.205, 12.604], [0.311, 7.154, 12.604], [-3.587, 9.103, 12.604], [-5.848, 2.924, 11.083], [-1.949, 0.975, 11.083], [-3.898, 6.822, 11.083], [0.0, 4.873, 11.083], [-3.587, 4.23, 11.083], [0.311, 2.281, 11.083], [-1.638, 8.129, 11.083], [2.26, 6.179, 11.083], [-2.924, 3.898, 8.666], [0.975, 1.949, 8.666], [-0.975, 7.797, 8.666], [2.924, 5.848, 8.666], [-0.663, 5.205, 8.666], [-4.562, 7.154, 8.666], [-2.613, 1.306, 8.666], [-6.511, 3.256, 8.666], [-4.873, 4.873, 7.0], [-0.975, 2.924, 7.0], [-2.924, 8.772, 7.0], [0.975, 6.822, 7.0], [-2.613, 6.179, 7.0], [1.286, 4.23, 7.0], [-4.562, 2.281, 7.0], [-0.663, 0.332, 7.0]]}, "structure_after_dft": {"cell_A": [[3.898, 7.797, 0.0], [-7.797, 3.898, 0.0], [0.0, 0.0, 36.427]], "symbols": ["Bi", "Br", "Bi", "O", "O", "Br", "Bi", "Br", "Bi", "O", "O", "Br", "Bi", "Br", "Bi", "O", "O", "Br", "Bi", "Br", "Bi", "O", "O", "Br", "Bi", "Br", "Bi", "O", "O", "Br", "Ga", "Ga", "Ga", "Ga", "Ga", "Ga", "Ga", "Ga", "Ga", "Ga", "Ga", "Ga", "Ga", "Ga", "Ga", "Ga", "Ga", "Ga", "Ga", "Ga", "Ga", "Ga", "Ga", "Ga", "Ga", "Ga", "Ga", "Ga", "Ga", "Ga", "Ga", "Ga", "Ga", "Ga", "Ga", "Ga", "Ga", "Ga", "Ga", "Ga", "Ga", "Ga", "Ga", "Ga", "Ga", "Ga", "Ga", "Ga", "Ga", "Ga", "Ga", "Ga", "Ga", "Ga", "Ga", "Ga", "Ga", "Ga", "Ga", "Ga", "Ga", "Ga", "Ga", "Ga"], "positions_A": [[-0.253, 10.898, 27.959], [1.693, 12.851, 29.546], [1.697, 12.844, 25.461], [-0.255, 12.848, 26.709], [1.697, 10.9, 26.708], [-0.25, 10.93, 23.882], [-0.257, 14.795, 27.958], [1.694, 16.746, 29.547], [1.696, 16.742, 25.462], [-0.256, 16.751, 26.701], [1.7, 14.802, 26.707], [-0.242, 14.801, 23.925], [3.644, 6.998, 27.962], [5.595, 8.95, 29.547], [5.589, 8.949, 25.462], [3.64, 8.949, 26.706], [5.59, 7.002, 26.705], [3.629, 7.019, 23.827], [3.644, 10.9, 27.963], [5.596, 12.846, 29.548], [5.59, 12.852, 25.459], [3.647, 12.848, 26.705], [5.587, 10.901, 26.705], [3.615, 10.886, 23.827], [3.644, 14.8, 27.962], [5.592, 16.746, 29.549], [5.6, 16.745, 25.456], [3.644, 16.745, 26.705], [5.594, 14.795, 26.702], [3.651, 14.806, 23.827], [-2.39, 5.813, 20.841], [1.828, 4.137, 20.942], [-4.0, 1.894, 20.744], [0.432, -0.069, 19.767], [0.326, 7.212, 19.927], [-3.288, 9.027, 20.815], [-1.844, 3.294, 19.741], [-5.4, 5.297, 20.895], [-4.376, 6.995, 18.926], [-0.072, 4.923, 18.877], [-5.547, 2.429, 18.646], [-1.789, 0.908, 18.802], [-1.912, 7.69, 18.779], [2.504, 5.932, 18.908], [-3.923, 4.392, 18.724], [0.617, 2.393, 18.891], [-0.975, 7.797, 16.442], [2.924, 5.848, 16.442], [-2.924, 3.898, 16.442], [0.975, 1.949, 16.442], [-2.613, 1.306, 16.442], [-6.511, 3.256, 16.442], [-0.663, 5.205, 16.442], [-4.562, 7.154, 16.442], [-2.924, 8.772, 14.927], [0.975, 6.822, 14.927], [-4.873, 4.873, 14.927], [-0.975, 2.924, 14.927], [-4.562, 2.281, 14.927], [-0.663, 0.332, 14.927], [-2.613, 6.179, 14.927], [1.286, 4.23, 14.927], [-3.898, 1.949, 12.55], [0.0, 0.0, 12.55], [-1.949, 5.848, 12.55], [1.949, 3.898, 12.55], [-1.638, 3.256, 12.55], [-5.536, 5.205, 12.55], [0.311, 7.154, 12.55], [-3.587, 9.103, 12.55], [-5.848, 2.924, 11.008], [-1.949, 0.975, 11.008], [-3.898, 6.822, 11.008], [0.0, 4.873, 11.008], [-3.587, 4.23, 11.008], [0.311, 2.281, 11.008], [-1.638, 8.129, 11.008], [2.26, 6.179, 11.008], [-2.924, 3.898, 8.596], [0.975, 1.949, 8.596], [-0.975, 7.797, 8.596], [2.924, 5.848, 8.596], [-0.663, 5.205, 8.596], [-4.562, 7.154, 8.596], [-2.613, 1.306, 8.596], [-6.511, 3.256, 8.596], [-4.873, 4.873, 6.894], [-0.975, 2.924, 6.894], [-2.924, 8.772, 6.894], [0.975, 6.822, 6.894], [-2.613, 6.179, 6.894], [1.286, 4.23, 6.894], [-4.562, 2.281, 6.894], [-0.663, 0.332, 6.894]]}}], "notes_on_the_results": {"notes": ["in the first cell, the contact's top atoms have rearranged, by up to 1.52 Å over the learned potential's relaxation and DFT's, while the slab's underside was held flat, so the barriers include any change that this makes in the contact", "in the first cell, the learned potential slid the contact's top layer out of its crystal's stacking, and DFT left it 0.6 Å out without trying the crystal's own, so the barriers include any change that this makes in the contact", "in the second cell, the contact's top atoms have rearranged, by up to 0.95 Å over the learned potential's relaxation and DFT's, while the slab's underside was held flat, so the barriers include any change that this makes in the contact", "in the slab's own method the sheet's conduction edge lies at −0.15 eV from the Fermi level, so with 0.1 eV of smearing electrons enter that band and hold the Fermi level there; the electron barrier uses HSE06's edge with its spin–orbit shift, which lies at −0.18 eV from that one", "a negative electron barrier means that there is none, and its size is overstated, by up to 0.18 eV, since in the slab's own method, which has no spin–orbit coupling, that band begins to fill so much later"]}, "run_times": ["starting structure from the learned potential PET-MAD, 2 runs (78 to 94 atoms): 107 to 125 s each on 16 vCPUs (AMD EPYC).", "r²SCAN+rVV10 relaxation in our DFT code, 2 runs (78 to 94 atoms): 643 to 1,222 s each on 16 vCPUs (AMD EPYC).", "r²SCAN+rVV10 single point in our DFT code, 2 runs (78 to 94 atoms): 107 to 146 s each on 60 vCPUs (AMD EPYC).", "r²SCAN+rVV10 single points on the whole and its two parts in our DFT code, 2 runs (78 to 94 atoms): 427 to 712 s each on 16 vCPUs (AMD EPYC, Intel Xeon).", "single point in r²SCAN+rVV10, in our DFT code, 2 runs (48 to 64 atoms): 55 to 310 s each on 16 vCPUs (Intel Xeon).", "HSE06 run on the free sheet of BiOBr for its spin–orbit shifts, without the coupling, started from r²SCAN, in our DFT code (6 atoms): 557 s on 16 vCPUs (Intel Xeon).", "HSE06 run on the free sheet of BiOBr for its spin–orbit shifts, with the coupling, started from r²SCAN, in our DFT code (6 atoms): 3,389 s on 16 vCPUs (Intel Xeon)."]}